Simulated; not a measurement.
{"formula": "Pd3Cu2Au4", "space_group": "C2/m", "property": "orbital make-up of the electronic states", "method": {"name": "r²SCAN, with Löwdin's projections of the states", "program": "our DFT code", "known_error": "In our tests on 61 crystals, our DFT code and VASP agreed within 0.05 eV on a centre and 1 point on a share nine times in ten, but another choice of orbitals often changes a share by 10 to 60% of itself, and typically moves a centre by 0.1 eV, or by 0.3 for an early metal's d and 0.7 for a metal's p."}, "notes": ["Our DFT code projects the states on free atoms' orbitals, made orthogonal by Löwdin's method, and our own script averages over energy, so counts and shares are approximate.", "A shell's centre is the mean energy of the middle 80% of its filled states, over all its element's atoms, and its marks are the means around their 10% and 90% points. Its count includes its share of the bonds, so a formally empty shell has one too.", "Energies are from the Fermi level, and states are counted down to −12 eV. A shell may have gaps between its marks, so its centre is a mean and needn't be a level. Weight in a distant band can pull a mark far out, and the centre too.", "Densities of states are of both spins, and are converged to about 5%, except beside narrow peaks and in dips. Those at the Fermi level are averaged over about 0.1 eV, so beside a steep edge they take in its tail.", "These states are calculated without spin–orbit coupling, which would split Au 5d."], "caution": "Some of these results are doubtful; see the notes after them.", "structure": {"cell": {"a": 11.952, "b": 3.973, "c": 6.154, "beta": 108.91}, "sites": [["Pd", "2a", 0, 0, 0], ["Pd", "4i", 0.1164, 0, 0.681], ["Cu", "4i", 0.3344, 0, 0.0014], ["Au", "4i", 0.2226, 0, 0.3132], ["Au", "4i", 0.4473, 0, 0.6737]], "relaxed_in": "r²SCAN", "starting_structure": "a calculated one from the Alexandria database"}, "values": {"filled_shells": {"Pd 4d": {"electrons_per_atom": 9.5, "centre_eV": -2.31, "lower_mark_eV": -5.0, "upper_mark_eV": -0.7}, "Cu 3d": {"electrons_per_atom": 9.8, "centre_eV": -2.14, "lower_mark_eV": -3.8, "upper_mark_eV": -1.1}, "Au 5d": {"electrons_per_atom": 9.7, "centre_eV": -4.29, "lower_mark_eV": -6.0, "upper_mark_eV": -1.7}}, "states_at_the_fermi_level_per_eV_per_atom": 0.28, "mean_states_per_eV_per_atom_in_ranges_from_the_fermi_level": {"−1.5 to 0 eV": 1.41, "−0.3 to 0 eV": 0.32, "0 to 0.3 eV": 0.27, "0 to 1.5 eV": 0.28}, "shares_at_the_fermi_level_percent": {"Pd 4d": 36, "Au 5d": 13, "Cu 3d": 8, "the rest": 44}, "states_at_the_fermi_level_per_eV_per_atom_of_its_element": {"Pd 4d": 0.29, "Cu 3d": 0.1, "Au 5d": 0.078}}, "ground_state": {"method": "r²SCAN", "program": "our DFT code", "energy_above_hull_meV_per_atom": 18, "magnetic_order": "none"}, "notes_on_the_results": {"notes": ["Within 1.5 eV of the Fermi level the density of states, per eV and atom and averaged over about 0.1 eV, is highest (2.38) at −0.95 eV. Within 1.5 eV of the Fermi level it is lowest (0.27) at +0.30 eV.", "The rest of the states lies in shells that aren't named, such as most elements' outer s, or in no orbital, as between the atoms. At the Fermi level it is so large that the named shells are a poor description. Most metals' empty p shells aren't projected on, so their neighbours' counts and shares take in part of that weight."]}, "run_times": {"this_property": ["Our DFT code, r²SCAN single point with density of states (9 atoms, 600 k-points, 3,564-point k-mesh for the density of states): 58 s on 16 vCPUs (AMD EPYC)."]}}